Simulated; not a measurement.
{"formula": "Sr2YUS6", "space_group": "P2_1/c", "property": "orbital make-up of the electronic states", "method": {"name": "r²SCAN+rVV10, with Löwdin's projections of the states", "program": "our DFT code", "known_error": "In our tests on 61 crystals, our DFT code and VASP agreed within 0.05 eV on a centre and 1 point on a share nine times in ten, but another choice of orbitals often changes a share by 10 to 60% of itself, and typically moves a centre by 0.1 eV, or by 0.3 for an early metal's d and 0.7 for a metal's p."}, "notes": ["Our DFT code projects the states on free atoms' orbitals, made orthogonal by Löwdin's method, and our own script averages over energy, so counts and shares are approximate.", "A shell's centre is the mean energy of the middle 80% of its filled states, over all its element's atoms, and its marks are the means around their 10% and 90% points. Its count includes its share of the bonds, so a formally empty shell has one too.", "In reality the 5f states of U are much changed by spin–orbit coupling and by correlation, which are left out, so their figures are only a rough guide.", "The shares of the highest filled and the lowest empty state are means over any states that are degenerate with them. Those within 0.3 eV can differ, since a flatter band nearby can outweigh that state.", "The rest of the states lies in shells that aren't named, such as most elements' outer s, or in no orbital, as between the atoms. Most metals' empty p shells aren't projected on, so their neighbours' counts and shares take in part of that weight.", "The empty d shell of Sr is projected on for the shares, and not for the counts.", "The d shells of Sr, Y and U are wide enough to take in part of the neighbours' states, so their weight in the filled states can be too high.", "The remaining notes are on the crystal's structure and ground state.", "A partly filled 5f shell has several states in r²SCAN, and a calculation can end in one that is up to 0.1 eV per atom above the lowest, with another gap and another ranking of the magnetic orders.", "The ground state's moments on uranium are the spins alone, without the orbital moments that spin–orbit coupling brings. The real moments on uranium, and their order, may be quite different, or they may vanish.", "r²SCAN puts the filled 5f levels of uranium too high and the empty ones too low, so the real gap may be much wider than r²SCAN's.", "With spin–orbit coupling a gap in r²SCAN+rVV10 is usually too narrow, so it needn't be nearer the real one than the gap without.", "r²SCAN+rVV10 can choose the wrong magnetic order, or give one to a crystal that really has none."], "caution": "The crystal's structure or ground state is in some doubt; see the notes after the results.", "structure": {"cell": {"a": 6.884, "b": 7.395, "c": 12.166, "beta": 124.3}, "sites": [["Sr", "4e", 0.2218, 0.0821, 0.7493], ["Y", "2a", 0, 0, 0], ["U", "2d", 0.5, 0, 0.5], ["S", "4e", 0.1346, 0.1885, 0.442], ["S", "4e", 0.2577, 0.6988, 0.4394], ["S", "4e", 0.3704, 0.0357, 0.2547]], "relaxed_in": "r²SCAN+rVV10", "starting_structure": "a calculated one from the Alexandria database"}, "values": {"filled_shells": {"Y 4d": {"electrons_per_atom": 1.8, "centre_eV": null, "lower_mark_eV": null, "upper_mark_eV": -1.3}, "U 6d": {"electrons_per_atom": 2.7, "centre_eV": null, "lower_mark_eV": null, "upper_mark_eV": -1.8}, "U 5f": {"electrons_per_atom": 2.8, "centre_eV": -0.91, "lower_mark_eV": -2.2, "upper_mark_eV": 0.0}, "S 3p": {"electrons_per_atom": 4.8, "centre_eV": -1.9, "lower_mark_eV": -3.2, "upper_mark_eV": -0.8}}, "shares_within_0.3_eV_of_the_valence_band_top_percent": {"U 5f": 99, "S 3p": 1}, "shares_within_0.3_eV_of_the_conduction_band_bottom_percent": {"U 5f": 70, "S 3p": 18, "Y 4d": 5, "Sr 4d": 3, "the rest": 4}, "shares_of_the_highest_filled_state_percent": {"U 5f": 99, "S 3p": 1}, "shares_of_the_lowest_empty_state_percent": {"U 5f": 72, "S 3p": 13, "Y 4d": 7, "Sr 4d": 3, "the rest": 4}}, "ground_state": {"method": "r²SCAN+rVV10", "program": "our DFT code", "energy_above_hull_meV_per_atom": 0, "magnetic_order": "antiferromagnetic"}, "notes_on_the_results": {"notes": ["Part of Y 4d lies far down, among the s bands, which pull its lower mark down to −11.5 eV, and can pull its centre too, which comes out at −3.47 eV, so neither is given as a value.", "Part of U 6d lies far down, among the s bands, which pull its lower mark down to −11.8 eV, and can pull its centre too, which comes out at −4.48 eV, so neither is given as a value.", "Energies are from the valence-band top, and states are counted down to −12 eV, or −17 for Y 4d, U 6d and S 3p. A shell may have gaps between its marks, so its centre is a mean and needn't be a level. Weight in a distant band can pull a mark far out, and the centre too.", "The remaining notes are on the crystal's structure and ground state.", "The ground state's band edges weren't searched for again with spin–orbit coupling, so its gap with that may be too wide."]}, "run_times": {"this_property": ["Our DFT code, r²SCAN+rVV10 single point with density of states, 2 runs (40 atoms, 36 k-points, 200-point k-mesh for the density of states, spin-polarised): 10 min each on 16 vCPUs (AMD EPYC).", "Of these, the runs added for the analysis of the shells (methods run: r²SCAN+rVV10) used 2.8 vCPU-hours.", "Of these, the runs added for the analysis of the band edges (methods run: r²SCAN+rVV10) used 2.8 vCPU-hours.", "A calculation may also rest on runs that weren't added for it."]}}